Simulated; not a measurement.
{"formula": "La3GaN", "space_group": "Pm-3m", "property": "optical response and colour of a metal", "method": {"name": "r²SCAN+rVV10", "program": "dft", "known_error": "In our tests on 21 metals, its reflectance near 633 nm missed the measured one by 4 percentage points in the median, but by 19 to 28 in copper, TiN and AuAl₂, and in an earlier test by 38 in VN."}, "notes": ["The spectrum is that of independent particles, without local fields or spin–orbit coupling. The free electrons' damping isn't calculated, but taken as 0.1 eV. The transitions between bands are smeared by 0.1 eV, and their lifetimes, which would smooth peaks and dips, are left out.", "A reflectance is a flat surface's at normal incidence, and the colour is that of its mirror reflection in daylight. They and ε are means over polarisations. The film is free-standing and has that mean ε, and the sunlight is AM1.5G. The sphere is far smaller than the wavelength, and a value for a range is a mean over photon energy. The dip is the lowest clear local minimum from 390 to 750 nm, and its place is only rough.", "r²SCAN+rVV10 misplaces the f levels of La, so the transitions from or to them are unreliable.", "The lowest plasmon is taken as the first energy at which ε₁ rises through zero with an ε₂ under 2, or under 5 if that zero is sharp. The strongest peak of energy loss can lie far higher. Over 8 eV ε₁ often grazes zero, so the plasmon can be many eV wide, and another zero could have counted. Its energy hasn't been tested against measurement."], "values": {"unscreened_plasma_energy_of_free_electrons_eV": 3.41, "lowest_plasmon_eV": 11.18, "interband_onset_eV": null, "reflectance_percent": {"450 nm": 54, "550 nm": 52, "633 nm": 59, "650 nm": 60}, "permittivity_at_633_nm": {"ε1": -5.9, "ε2": 18}, "dip_in_reflectance": {"wavelength_nm": 520, "reflectance_percent": 49}, "interband_ε2": {"0.5 eV": 2.9, "0.75 eV": 19, "1 eV": 20, "1.25 eV": 30, "1.5 eV": 39, "2 eV": 17, "3 eV": 7.1, "5 eV": 8.6}, "plasmonic_quality_−ε1/ε2_at_633_nm": 0.33, "colour_CIELAB": {"L*": 78, "a*": 6, "b*": 1, "C*": 6}, "sunlight_absorbed_by_an_opaque_piece_percent": 45, "daylight_through_a_10_nm_film_percent": 31, "absorption_of_a_small_sphere_in_water_um2_per_um3": {"400 to 700 nm": 23, "700 to 1350 nm": 3.8}, "mean_interband_ε2_from_800_to_2500_nm": 23}, "structure": {"cell": {"a": 5.049}, "sites": [["La", "3c", 0, 0.5, 0.5], ["Ga", "1a", 0, 0, 0], ["N", "1b", 0.5, 0.5, 0.5]], "relaxed_in": "r²SCAN+rVV10", "starting_structure": "a calculated one from the Alexandria database"}, "ground_state": {"method": "r²SCAN+rVV10", "program": "dft", "energy_above_hull_meV_per_atom": 0, "magnetic_order": "none"}, "notes_on_the_results": {"notes": ["The mean ε₁ first rises through zero at 0.56 eV, but with an ε₂ of 12 that is too damped to count as a plasmon. The lowest zero that is sharp, or has little loss, is the plasmon at 11.18 eV.", "Up to 8 eV, the mean ε₂ of the transitions between bands has local peaks of 40 at 1.5 eV and 9.9 at 4.8 eV. It is already over 1 at 0.3 eV, the lowest energy that is looked at, so no onset is given. A clear window, in which it stays under 1 just above the plasmon, is looked for only where the plasmon lies under 5 eV.", "Between 0.5 and 5 eV, a small sphere of it in water absorbs with its most prominent peak at 4.08 eV, where its cross-section for each volume is 46 μm² per μm³ and ε is 0.93 + 6.4i. By 5 eV that cross-section has risen further, to 62. The sphere's plasmon needs ε₁ near −3.5 and a small ε₂."]}, "run_times": {"this_property": ["r²SCAN+rVV10 single point with independent-particle optics (5 atoms, 500 k-points, 73 empty bands): 8.3 min on 4 vCPUs (AMD EPYC)."]}}